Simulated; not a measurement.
{"material": "amorphous C₈₉H₁₁ at 3.221 g/cm³", "nominal_atomic_percent": {"C": 89.0, "H": 11.0}, "how_its_cells_were_made": "Learned potentials (NEPs) cooled 6 melts of about 109 atoms (starting temperature 4000 K) at 35 to 560 K/ps, at the stated density. Of several coolings of each, the amorphous one of lowest energy was annealed by the learned potential PET-MAD. The amorphous ones were 6 from NEP89. VASP, in r²SCAN+rVV10 without spin, then relaxed each glass's atoms at 0 K. Springs hindered gas molecules from forming while it was hot. The density is an input. So fast a quench leaves far more dangling bonds than a real film has, and the composition may really crystallise or unmix.", "cells": 6, "density": {"method": "It's an input.", "g_per_cm3": 3.22}, "pressure": {"method": "The static pressure at that density, in r²SCAN+rVV10 by our DFT code.", "known_error": "It was within 1.5 GPa of VASP's in 19 films. It depends on the quench, and isn't a prediction of a deposited film's stress.", "caution": "Some of these results are doubtful; see the notes after them.", "gpa": 22.0, "notes_on_the_results": {"caution": ["At this density the quenched network is strongly compressed, so the values below aren't those of a film that is free of stress."]}}, "thermal_conductivity": {"method": "Calculated by the harmonic theory of Allen and Feldman, in r²SCAN+rVV10 without spin, by our plane-wave PAW DFT code. That relaxed each cell's atoms again at its volume, to 0.003 eV/Å, and found its force constants by perturbation theory, at 500 eV and the k-point (¼, ¼, ¼). They were interpolated to 4×4×4 wavevectors, with the long-ranged forces of the Born charges. Those forces are left out in cells 1, 2, 3, 4 and 5, where the filled and empty levels at that k-point, which may be a defect's, lie within 0.5 eV, and the levels there are smeared by 0.05 eV. A mode's diffusivity sums its couplings to the others by the heat flux, and we gave that sum's delta function a Gaussian's standard deviation of 3.1 to 3.2 meV, which is four spacings of the lower half of the modes. The modes have Bose–Einstein statistics, and the structure is frozen at every temperature. Anharmonicity, the long free paths of sound waves, any electrons' heat and a film's interfaces are left out.", "known_error": "It failed its check, and can read far too low. For 17 films of silicon nitride, silicon and carbon at room temperature, it gave a median 0.7 of the measured value, and 0.4 to 1.0 for eight in ten. It told them apart no better than one constant does. Hydrogenated silicon came out at a third of the measured value, and a bulk diamond-like carbon at under a tenth. Three carbon films read 0.8 to 1.5 at room temperature, and 0.4 to 0.9 at 100 K.", "numerical_tests": "In tests on ten networks' cells, more k-points moved the value at 300 K by 1% or less, and the Born charges' forces by up to 3%. Twice the atoms raised silicon's by 11%. VASP's force constants, with our own sum, agreed within about 1% in one cell.", "cautions": ["Some of these results are doubtful; see the notes after them."], "at_300_k_w_per_m_k": 2.39, "its_standard_error_over_the_cells": 0.01, "by_cell_at_300_k_w_per_m_k": {"1": 2.36, "2": 2.39, "3": 2.42, "4": 2.42, "5": 2.37, "6": 2.4}, "thermal_diffusivity_at_300_k_mm2_per_s": 1.21, "by_temperature_w_per_m_k": {"100 K": 0.482, "150 K": 0.972, "200 K": 1.49, "250 K": 1.97, "300 K": 2.39, "400 K": 3.05, "500 K": 3.5, "600 K": 3.8}, "notes_on_the_results": {"cautions": ["In every cell, halving or doubling the Gaussian changes the value at 300 K by 19 to 24%.", "In every cell, halving or doubling the Gaussian changes the value at 100 K by 53 to 61%."]}}, "minimum_thermal_conductivity": {"method": "Cahill and Pohl's formula, for comparison, with the speeds of sound from Voigt's averages of VASP's r²SCAN+rVV10 elastic constants. For those a learned potential proposed how the ions follow a strain.", "known_error": "For 17 films, the value at 300 K was a median 0.75 of the measured one, and 0.55 to 1.5 for eight in ten. It told them apart no better than one constant does.", "longitudinal_and_transverse_speeds_km_per_s": [16.5, 10.5], "at_300_k_w_per_m_k": 1.8, "at_high_temperature_w_per_m_k": 6.6}, "thermodynamics": {"method": "Our harmonic sums over the same r²SCAN+rVV10 modes of our DFT code, at constant volume.", "known_error": "They weren't checked against measurements. They leave out anharmonicity, expansion, the glass transition and the configurational entropy.", "heat_capacity_j_per_g_k": {"100 K": 0.0403, "150 K": 0.131, "200 K": 0.269, "250 K": 0.435, "300 K": 0.612, "400 K": 0.949, "500 K": 1.23, "600 K": 1.44}, "vibrational_entropy_at_300_k_j_per_k_and_mole_of_atoms": 2.94, "zero_point_energy_mev_per_atom": 196.0}, "vibrations": {"method": "Our sums over the same harmonic r²SCAN+rVV10 modes and Allen–Feldman diffusivities of our DFT code, with the cells pooled. A participation ratio is 1 where all atoms share a mode's energy equally.", "known_error": "They weren't checked against measurements. In four cells of various glasses, VASP's wavenumbers agreed within about 5 cm⁻¹ (root mean square). So small a cell describes the lowest band poorly, and overstates a localised mode's participation ratio.", "columns": ["per cent of the modes", "their mean diffusivity in mm²/s", "per cent of the conductivity at 300 K", "their mean participation ratio at Γ", "per cent of the infrared intensity at Γ, by the Born charges of cell 6"], "by_wavenumber_per_cm": {"0 to 200": [0.4, 8.927, 11.0, 0.13, 0.0], "200 to 400": [4.1, 2.908, 31.0, 0.45, 0.6], "400 to 600": [11.5, 1.171, 26.5, 0.48, 5.0], "600 to 800": [15.6, 0.913, 18.8, 0.51, 14.5], "800 to 1000": [16.6, 0.665, 9.0, 0.48, 15.1], "1000 to 1200": [19.7, 0.331, 3.0, 0.42, 13.5], "1200 to 1400": [19.9, 0.132, 0.7, 0.3, 17.5], "1400 to 1600": [7.1, 0.034, 0.0, 0.09, 4.6], "1600 to 1800": [1.2, 0.003, 0.0, 0.03, 1.4], "1800 to 2000": [0.1, 0.0, 0.0, 0.02, 0.7], "2400 to 2600": [0.1, 0.0, 0.0, 0.01, 0.0], "2600 to 2800": [0.1, 0.0, 0.0, 0.01, 0.0], "2800 to 3000": [0.1, 0.0, 0.0, 0.01, 0.0], "3000 to 3200": [1.3, 0.001, 0.0, 0.01, 3.5], "3200 to 3400": [1.6, 0.001, 0.0, 0.01, 23.5], "3400 to 3600": [0.5, 0.0, 0.0, 0.01, 0.0], "3600 to 3800": [0.1, 0.0, 0.0, 0.01, 0.0]}}, "run_times": ["r²SCAN+rVV10 relaxation, perturbation theory and Allen–Feldman sums in our DFT code, 5 runs (108 to 109 atoms): 281 to 355 s each on 16 vCPUs (AMD EPYC).", "r²SCAN+rVV10 relaxation, perturbation theory with a field and Allen–Feldman sums in our DFT code (109 atoms): 362 s on 16 vCPUs (AMD EPYC)."]}